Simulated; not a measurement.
{"formula": "CaGaF5", "space_group": "P2_12_12_1", "property": "relaxed structure and formation energy", "method": {"name": "r²SCAN", "program": "dft", "known_error": "On oxides and halides in our tests, it missed measured formation enthalpies by 0.07 eV per atom and volumes by 1% on average. Its competing phases and elements may have used any of our builds. Put on one zero, their energies agreed within 0.13 meV per atom in nine of ten, but about one magnetic run in fifty ended in another state."}, "notes": ["A learned potential took the relaxation's first steps, and DFT finished it. No distortion of lower symmetry was looked for, except any that an order of spins or orbitals brings, so the crystal may be unstable against one.", "The hull is built from a list of measured and predicted phases of these elements, in the same method. Most of those were relaxed by a learned potential and then loosely by DFT, which in a few left the potential's cell as it was.", "A label such as F1 counts that element's sites, in the structure's order.", "The formation energy is relative to fcc Ca, α-Ga and F₂ molecules.", "The gap of a halide in r²SCAN is typically 25 to 35% too narrow, by our tests."], "values": {"formation_energy_eV_per_atom": -3.462, "energy_above_hull_meV_per_atom": 20, "cohesive_energy_eV_per_atom": 4.79, "band_gap_eV": 6.96, "gap_is_direct": true, "least_direct_gap_eV": 6.96, "density_g_per_cm3": 3.84, "volume_Å3_per_atom": 12.66, "magnetic_order": "none", "dimensions_of_bonding": 3, "is_polar": false, "nearest_neighbours_Å": {"Ga–F": 1.82, "Ca–F": 2.18}, "neighbours": {"Ca": "7 F at 2.18 to 2.54 Å [1 more F at 3.18 Å]", "Ga": "6 F at 1.82 to 2.01 Å [GaF₆ octahedron, uneven bonds, angles 82 to 97°]", "F1 and F5": "1 Ga at 1.82 to 1.84 Å and 1 Ca at 2.18 to 2.21 Å", "F2 and F3": "1 Ga at 1.90 to 1.92 Å and 2 Ca at 2.30 to 2.44 Å", "F4": "2 Ga at 1.92 and 2.01 Å (134° apart) and 1 Ca at 2.54 Å"}, "shortest_distances_of_other_pairs_Å": {"Ca–Ga": 3.32, "Ga–Ga": 3.61}, "lowest_mixture_of_other_formulas": [{"formula": "Ca2GaF7", "space_group": "Pnma", "share_of_atoms": 0.714, "formation_energy_eV_per_atom": -3.71, "structure_is_by_analogy": true}, {"formula": "GaF3", "space_group": "R-3c", "share_of_atoms": 0.286, "formation_energy_eV_per_atom": -2.903, "structure_is_from": "the Materials Project"}], "energy_above_that_mixture_meV_per_atom": 18}, "structure": {"cell": {"a": 4.821, "b": 5.352, "c": 13.74}, "sites": [["Ca", "4a", 0.2532, 0.1426, 0.1665], ["Ga", "4a", 0.1883, 0.1705, 0.407], ["F", "4a", 0.0119, 0.3893, 0.069], ["F", "4a", 0.0297, 0.755, 0.2056], ["F", "4a", 0.0628, 1.0008, 0.8226], ["F", "4a", 0.1026, 0.8725, 0.0244], ["F", "4a", 0.1378, 0.5307, 0.8827]], "relaxed_in": "r²SCAN", "before_relaxation": {"source": "a guess, made by putting other elements into another crystal's structure, and relaxing or resizing it with learned potentials", "space_group": "P2_12_12_1", "cell": {"a": 4.818, "b": 5.391, "c": 13.649}, "sites": [["Ca", "4a", 0.2481, 0.1482, 0.1649], ["Ga", "4a", 0.194, 0.1771, 0.4063], ["F", "4a", 0.0061, 0.3978, 0.0688], ["F", "4a", 0.0272, 0.7665, 0.2058], ["F", "4a", 0.059, 0.9918, 0.8209], ["F", "4a", 0.0953, 0.8759, 0.0236], ["F", "4a", 0.1351, 0.524, 0.8836]]}}, "notes_on_the_results": {"notes": ["Through its 7 F, Ca shares edges with 2 Ga, and corners with 4 Ca and 4 Ga. Through its 6 F, Ga shares edges with 2 Ca, and corners with 4 Ca and 2 Ga (Ga–F–Ga 134°).", "The crystal lies 20 meV per atom above another structure of this formula, one built by analogy in space group C2/c. That structure has a formation energy of −3.481 eV per atom and 14.0 Å³ per atom, and is listed with 14 atoms in its primitive cell. On its own mesh of k-points, that structure's gap is 7.0 eV in r²SCAN.", "The relaxed crystal is itself among the listed phases, one built by analogy with a form of BaGaF₅.", "No moments survive from a start with parallel spins.", "The band gap is direct, at Γ. The valence bands are as high at a point near k = (0.1, 0.03, 0), to within 0.01 eV. Here k is in the reciprocal axes of the conventional cell."]}, "run_times": {"relaxation_and_ground_state": ["The learned potential PET-MAD, first guess at the structure, which DFT may not use (28 atoms): 18 s on 4 vCPUs (AMD EPYC).", "r²SCAN single point (28 atoms, 32 k-points, spin-polarised): 37 s on 4 vCPUs (Intel Xeon).", "r²SCAN single point (28 atoms, 100 k-points): 12 s on 16 vCPUs (AMD EPYC).", "r²SCAN relaxation (28 atoms, 32 k-points, 5 steps): 13 s on 16 vCPUs (AMD EPYC).", "r²SCAN single point with band energies, 2 runs (28 atoms, 32 k-points): 25 s (bands at 19 k-points) and 27 s (bands at 78 k-points) on 16 vCPUs (Intel Xeon).", "Together these used 24 vCPU-minutes."]}}